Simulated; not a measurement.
{"title": "A matched pair for the selective deposition of Ru: Ru(EtCp)₂, with phenol as the inhibitor, on Ru(0001) and on SiO₂", "precursor": "Ru(EtCp)₂ [bis(ethylcyclopentadienyl)ruthenium]", "inhibitor": "phenol", "series": ["Selective deposition: Ru(EtCp)₂ [bis(ethylcyclopentadienyl)ruthenium], after each inhibitor, on two surfaces. The first is bare Ru(0001), and the second is amorphous SiO₂ with 4.1 OH per nm²"], "method": "Plane-wave PAW DFT, on periodic slabs. Learned potentials quenched any glass and proposed the poses and paths, and r²SCAN+rVV10 refined the lowest, so it gives the structures, bond lengths and charges. The other functionals' energies are single points on those structures, with hybrids only where the slab has a gap. A lower pose or path may exist, and only a few sorts of first reaction were searched. On a layer those were up to three sorts at what is left of the surface, and one attack on the inhibitor.", "known_errors": "Such calculations failed our test of whether they predict a measured selectivity. A kinetic rule, which we fixed beforehand, turned their energies into a call of growth on one surface, on the other, or with no selectivity. It was right for 22 of 50 published cases (44%), where always saying “no selectivity” is right for 25. Of the 25 selective cases it got 6 and had 3 backwards, and it called 9 of the other 25 selective. Where all the functionals agreed it was right for 19 of 38. On 24 further cases it got 11, as does that same guess. This tests the slabs, the energies and that rule together, and says nothing of any one energy's accuracy. The simpler comparisons of rates that are given here weren't tested themselves, and neither they nor the methods' agreement should be read as a forecast of whether or where a film grows. Each surface is one small, ideal patch, which is taken to stay as it is. A rate is that of the most reactive site that was found, however scarce, so a face with few such sites can seem as reactive as one with many. Steps, grain boundaries, dirt, later reactions, the precursor's decomposition in the gas and the growth of nuclei are left out, so a ratio of first steps' rates isn't a film's selectivity. This method's transition states missed our check against measurements: r²SCAN+rVV10 put 18 of 19, mostly of small molecules on silicon and metals, lower against the gas than experiments do, and was off by 0.38 eV on average (76% of their mean size, or 3.7 decades in a rate at 250 °C), and rev-vdW-DF2 by 0.30 eV (59%). A second check judged r²SCAN+rVV10's mean errors by pass marks that we fixed beforehand. Its measurements are mostly of small molecules, and its desorptions mostly of weakly bound ones, near 200 K. The 55 free-energy barriers to desorption from metals were 22% off, mostly too high, which passes, but is no better than guessing one value for all (rev-vdW-DF2 was 30% off, mostly too low, and misses). Without Au and Ag r²SCAN+rVV10's error is 32%, which would miss. The 31 on bare oxides and graphite were 18% off, which passes (rev-vdW-DF2 was 29% off, and misses). The 20 prefactors of desorption were 1.5 decades off, mostly too high, which only just passes, but is no better than guessing one value for all. The 16 free-energy barriers to a first reaction on metals were 26% off, mostly too low, which misses (rev-vdW-DF2 was 26% off, mostly too low, and misses). The 14 free-energy barriers to a layer's decomposition on metals were 51% off, mostly too high, which misses, and is no better than guessing one value for all (rev-vdW-DF2 was 50% off, and misses). The worst was four times too high, in a perfect layer that left its fragments no free site, and 3 more layers gave no value. The 10 chances that a precursor reacts at a collision were 4.2 decades off, too high in 8, which misses, and is no better than guessing one value for all (rev-vdW-DF2 was 4.0 decades off, too high in 8, and misses). About half of those references are our estimates from the dose that saturates a face, whereas the calculation is for its best site. The 12 chances that H₂ or CH₄ reacts at a collision with a metal were 1.6 decades off, too high in 12, which passes (rev-vdW-DF2 was 1.0 decades off, too high in 10, and passes). The 43 full layers' densities were 27% off, which misses. On metals the outcome was right for 42 of 43 molecules that react on heating, and 18 of 27 that leave whole, which misses. Another 5 of its slowest cases hadn't ended. No rate was checked for a precursor of Mo, Ru or Hf, on a native oxide, or for any precursor on a layer. The SiO₂ slab isn't in its lowest form. The values here count from the slab as it was prepared, unless they say otherwise.", "definitions": "Energies are electronic ones, in eV, with no zero-point term. A binding energy, a top and a reaction energy count from the surface and the molecule apart, and are negative where they lie lower. A reaction's top is its highest saddle, or what stands in for one, and its products may lie higher still. Its barrier is that top above the whole molecule's bound state, as it's given. No barrier was searched between that state and the gas or a path's start, so the desorption barrier is taken as the binding's size. A reaction's values are those of the site where its path was followed, and its product may lie lower at another. A table of the fastest reaction's rates takes each method's own fastest at each temperature. But on a layer each reaction's way in from the gas was followed too, and gives the top where it's the harder step. A star marks what is bound to the surface, and ·H a molecule or ligand that has taken up a hydrogen.", "rates": {"about": "Rates are by transition-state theory, from each named method's energies on r²SCAN+rVV10's structures, with a value for each temperature. The spread is the range of the methods' logarithms. rev-vdW-DF2 and optB88-vdW are close kin, so their agreement shows little. Gases are ideal, with their translation, rigid rotation, symmetry number and spin. Calculated vibrations are r²SCAN+rVV10's harmonic ones, of the whole molecule and of the surface's light atoms that it engages. A small imaginary one counts as real, and any under 50 cm⁻¹ is raised to that. Estimated vibrations come from a rule of ours, which turns a gas's rigid motions into soft vibrations and is fitted to calculated ones, so their prefactors are only typical ones. On 919 calculated states, most of them outside that fit, it misses the free energy's thermal part by 12% on average (about 13-fold in a rate at 280 °C), and by far more with bulky ligands, so it's shifted to match a like calculated state where there is one. For a bulky precursor that is bonded or reacting on an insulator's layer, that shift instead comes from fits of ours to how tightly its structure is held, made on about 4,000 calculated states. With each face left out in turn, they miss those states' thermal part by 5% on average (about threefold in a rate at 250 °C). They're less sure in the most crowded states, and at a top that is no saddle. On a conductor's layer the same fits are used, and are less sure, since they were made on insulators. They're corrected there by half of their mean miss on the clean face, for that precursor or else for others. Every site is taken to cover 0.2 nm², to match the calculated one, to ignore its neighbours and to trap each molecule that strikes it while it's empty. Desorption follows from that by detailed balance. “At once” marks a constant over kT/h, about 10¹³ s⁻¹, where this theory fails and no spread is given. A reaction's rate is how fast an unreacted site is converted for good, if that were its only reaction. A product can fall back until its by-product leaves, or until a further step uses it up, which is assumed to take a second. Only the time that a site spends unreacted is counted, so a rate can exceed that step's. An H atom that splits off an arriving molecule on a metal is assumed not to return. The rate includes the wait for a molecule, so it can't exceed the collisions, and methods that all reach that limit may still differ on the barrier. Tunnelling, other conformers and a weakly bound molecule's free gliding are left out, so the spread isn't the whole error. These are single steps on an ideal face, and not rates of growth.", "celsius": [150, 250, 350], "pressures_Pa": {"precursor": 10, "inhibitor": 100}}, "surfaces": {"Ru(0001)": {"is": "bare Ru(0001)", "work_function_eV": {"r²SCAN+rVV10": 5.15}}, "SiO₂": {"is": "amorphous SiO₂ with 4.1 OH per nm²", "note": "This is one patch of 1.5 nm² of one glass, whose sites differ from each other and from other patches'. It has strained small rings, and hollows about 5 Å deep.", "its_form_here": "These are the values of another form of the surface, 0.02 eV below the prepared one in r²SCAN+rVV10, to which it relaxed once a molecule was taken off.", "slab's_band_edges_from_the_vacuum_eV": {"r²SCAN+rVV10": {"highest_filled": -7.93, "lowest_empty": -1.73}, "HSE06-D3(BJ)": {"highest_filled": -8.87, "lowest_empty": -1.55}}}}, "precursor_on_the_clean_surfaces": {"Ru(0001)": {"cell": "1.01 nm², 64 atoms before the gas, 3×3 k-points and 510 eV", "doubts": ["Some of these results are doubtful; see the notes after them."], "whole_molecule": {"held_by": "3 bonds between its Ru and the face's Ru and 5 bonds between its C and the face's Ru", "shortest_distances_Å": {"its Ru to the face's Ru": 2.56, "its C to the face's Ru": 2.14}, "its_most_stretched_bond": "Ru–C, by 114%", "bader_charge_of_the_bound_molecule_e": -0.38, "binding_energy_eV": {"r²SCAN+rVV10": -3.15, "rev-vdW-DF2": -2.7, "optB88-vdW": -2.62, "spread": "0.53 eV (17%)"}, "vibrations": "calculated", "desorption": {"log10_prefactor_per_second_at_250_C": 18.1, "log10_rate_constant_per_second": {"r²SCAN+rVV10": [-20.3, -13.0, -8.0], "rev-vdW-DF2": [-15.0, -8.6, -4.3], "optB88-vdW": [-14.0, -7.9, -3.7], "spread": [6.3, 5.1, 4.3]}}}, "fastest_reaction_by_r²SCAN+rVV10_at_250_C": {"equation": "Ru(EtCp)₂ → C₁₄H₁₇Ru* + H*, by C–H scission", "doubts": ["Its top is the highest structure on the lowest way through all that DFT's search calculated, and may be no true saddle.", "Some of these results are doubtful; see the notes after them."], "sort": "scission of one of its C–H bonds", "lengths_at_its_top_Å": {"C–H, parting": 1.44}, "bader_charge_of_the_gas's_atoms_at_its_end_e": -0.59, "reaction_energy_eV": {"r²SCAN+rVV10": -3.94, "rev-vdW-DF2": -3.44, "optB88-vdW": -3.31, "spread": "0.63 eV (16%)"}, "vibrations": "calculated", "log10_prefactor_per_second_at_250_C": 13.0, "notes_on_the_results": {"doubts": ["An approximate top stands in for its transition state, so its rate is rough.", "On its path the molecule comes near its periodic image, so the values include that contact."]}}, "other_reactions": [{"equation": "Ru(EtCp)₂ → Ru(EtCp)* + EtCp*", "no_result": "DFT followed it, but its top, its product or its rate was unsound, so its values are left out. As calculated it wasn't clearly faster than those that are given, though it might be."}], "notes_on_the_results": {"doubts": ["The bound molecule comes within 2.3 Å of its periodic image, so its energy includes that contact.", "The bound molecule has a bond far longer than in the gas (Ru–C, by 114%), so it's only loosely called whole. Its binding, and the barriers that count from it, are those of a molecule that has already opened or partly come apart."]}}, "SiO₂": "It isn't given here."}, "inhibitor_on_the_clean_surfaces": {"Ru(0001)": {"cell": "1.01 nm², 64 atoms before the gas, 3×3 k-points and 540 eV", "whole_molecule": {"held_by": "4 bonds between its C and the face's Ru", "shortest_distances_Å": {"its C to the face's Ru": 2.16}, "its_most_stretched_bond": "C–C, by 4%", "bader_charge_of_the_bound_molecule_e": -0.35, "binding_energy_eV": {"r²SCAN+rVV10": -2.93, "rev-vdW-DF2": -2.48, "optB88-vdW": -2.23, "spread": "0.70 eV (24%)"}, "vibrations": "calculated", "desorption": {"log10_prefactor_per_second_at_250_C": 18.4, "log10_rate_constant_per_second": {"r²SCAN+rVV10": [-16.4, -9.8, -5.2], "rev-vdW-DF2": [-11.1, -5.5, -1.6], "optB88-vdW": [-8.1, -3.0, 0.4], "spread": [8.3, 6.8, 5.6]}}}, "fastest_reaction_by_r²SCAN+rVV10_at_250_C": {"equation": "phenol → OPh* + H*, by O–H scission", "doubts": ["Some of these results are doubtful; see the notes after them."], "sort": "scission of its O–H bond", "lengths_at_its_top_Å": {"O–H, parting": 1.3}, "bader_charge_of_the_gas's_atoms_at_its_end_e": -1.01, "vibrations": "calculated", "log10_prefactor_per_second_at_250_C": 12.8, "notes_on_the_results": {"doubts": ["Its reaction energy is that of a lower form of the product, to which no way was calculated."]}}, "other_reactions": [{"equation": "phenol → C₆H₅O* + H*, by C–H scission"}]}, "SiO₂": {"whole_molecule": {"held_by": "1 hydrogen bond between its H and the face's O and 1 hydrogen bond between its O and the face's H", "shortest_distances_Å": {"its H to the face's O": 1.74, "its O to the face's H": 1.79}, "bader_charge_of_the_bound_molecule_e": 0.03, "binding_energy_eV": {"r²SCAN+rVV10": -1.14, "rev-vdW-DF2": -1.07, "optB88-vdW": -1.32, "HSE06-D3(BJ)": -1.23, "ωB97M-V": -1.16, "spread": "0.25 eV (22%)"}, "vibrations": "calculated", "desorption": {"log10_prefactor_per_second_at_250_C": 18.1, "log10_rate_constant_per_second": {"r²SCAN+rVV10": [5.8, 8.2, 9.8], "rev-vdW-DF2": [6.6, 8.8, 10.3], "optB88-vdW": [3.7, 6.5, 8.3], "HSE06-D3(BJ)": [4.7, 7.2, 9.0], "ωB97M-V": [5.5, 8.0, 9.6], "spread": [2.9, 2.3, 2.0]}}}, "fastest_reaction_by_r²SCAN+rVV10_at_250_C": {"equation": "OH* + phenol → OPh* + H₂O", "sort": "condensation of its O–H with the face's O–H group", "lengths_at_its_top_Å": {"O–H, parting": 1.28, "Si–O, parting": 1.74, "H–O, forming": 1.14, "Si–O, forming": 1.93}, "desorption_barrier_of_the_by_product_eV": {"r²SCAN+rVV10": 0.59, "rev-vdW-DF2": 0.53, "optB88-vdW": 0.58, "HSE06-D3(BJ)": 0.55, "ωB97M-V": 0.56, "spread": "0.06 eV (10%)"}, "vibrations": "calculated", "log10_prefactor_per_second_at_250_C": 13.2}, "other_reactions": [{"equation": "phenol → OPh* + H*, by O–H scission, opening one of the face's Si–O bonds", "notes_on_the_results": {"doubts": ["A path with a saddle 0.32 eV lower was passed over, for its poorer product or its other stages."]}}]}}, "inhibitor_layers": {"Ru(0001)": {"form": "a layer of C₆H₅O from phenol, held by C–Ru and O–Ru bonds (phenol → C₆H₅O* + ½ H₂)", "molecules_in_the_cell": 4, "molecules_per_nm2": 2.5, "height_Å": 2.6, "bonds_to_the_face": {"O–Ru": {"for_each_molecule": 1.0, "mean_Å": 2.12}, "C–Ru": {"for_each_molecule": 5.2, "mean_Å": 2.29}}, "share_of_the_face_hidden_from_above": 0.9, "widest_opening_from_above_Å": 1.5, "widest_opening_with_one_missing_Å": 4.9, "energy_of_adding_the_first_eV": {"r²SCAN+rVV10": -3.11, "rev-vdW-DF2": -2.7, "optB88-vdW": -2.52, "spread": "0.59 eV (19%)"}}, "SiO₂": {"form": "a layer of C₆H₅O from phenol, held by O–Si bonds, in place of some of the face's OH (phenol + OH* → C₆H₅O* + H₂O)", "molecules_in_the_cell": 6, "molecules_per_nm2": 4.1, "height_Å": 3.8, "bonds_to_the_face": {"O–Si": {"for_each_molecule": 1.0, "mean_Å": 1.62}}, "share_of_the_face_hidden_from_above": 0.88, "widest_opening_from_above_Å": 2.5, "widest_opening_with_one_missing_Å": 3.1, "energy_of_adding_the_first_eV": {"r²SCAN+rVV10": -0.29, "rev-vdW-DF2": -0.28, "optB88-vdW": -0.41, "HSE06-D3(BJ)": -0.39, "ωB97M-V": -0.36, "spread": "0.13 eV (45%)"}, "notes_on_the_results": {"doubts": ["By r²SCAN+rVV10 this form wouldn't be taken up in 100 s at 100 Pa and then stay for a second, between 100 and 300 °C, so the layer may not form."]}}}, "precursor_on_a_full_layer": {"Ru(0001)": {"cell": "1.57 nm², with 148 atoms in the slab and its layer, 2×2 k-points and a cutoff of 540 eV", "not_searched": ["The clean face's reaction Ru(EtCp)₂ → Ru(EtCp)* + EtCp* wasn't searched here.", "The products of an attack at the O that anchors the inhibitor, with a ligand going to the face's Ru didn't keep their bonds as DFT relaxed them."], "whole_molecule": {"held_by": "no bond or hydrogen bond, going by distances", "shortest_distances_Å": {"its H to an inhibitor's O": 2.24}, "height_of_its_Ru_above_the_undisturbed_layer's_highest_heavy_atom_Å": 3.8, "bader_charge_of_the_bound_molecule_e": 0.0, "binding_energy_eV": {"r²SCAN+rVV10": -0.96, "rev-vdW-DF2": -0.83, "optB88-vdW": -1.11, "spread": "0.28 eV (29%)"}, "vibrations": "estimated", "desorption": {"log10_prefactor_per_second_at_250_C": 18.2, "log10_rate_constant_per_second": {"r²SCAN+rVV10": [8.2, 10.1, 11.4], "rev-vdW-DF2": [9.7, 11.3, 12.4], "optB88-vdW": [6.3, 8.6, 10.2], "spread": [3.4, 2.7, 2.2]}}}, "fastest_reaction_by_r²SCAN+rVV10_at_250_C": {"equation": "Ru(EtCp)₂ → C₁₄H₁₇Ru* + H*, by C–H scission", "doubts": ["Some of these results are doubtful; see the notes after them."], "sort": "scission of one of its C–H bonds", "lengths_at_its_top_Å": {"C–H, parting": 1.57}, "reaction_energy_eV": {"r²SCAN+rVV10": 0.94, "rev-vdW-DF2": 1.05, "optB88-vdW": 0.63, "spread": "0.42 eV (45%)"}, "vibrations": "estimated", "log10_prefactor_per_second_at_250_C": 12.4, "notes_on_the_results": {"doubts": ["By r²SCAN+rVV10 at 250 °C its H could return within a second, so its rate holds only if that H is carried off.", "The search moved inhibitors by up to 4.7 Å across the face, and the energies include that. No barrier to those moves was calculated, so the layer may block more than this shows."]}}}, "SiO₂": {"note": "These take the layer as given, though r²SCAN+rVV10 doesn't show it to stay at 150 or 250 or 350 °C.", "not_searched": ["The layer leaves no site for exchange of its EtCp with the face's O–H."], "whole_molecule": {"held_by": "no bond or hydrogen bond, going by distances", "shortest_distances_Å": {"its C to an inhibitor's H": 2.62}, "height_of_its_Ru_above_the_undisturbed_layer's_highest_heavy_atom_Å": 0.3, "bader_charge_of_the_bound_molecule_e": 0.01, "binding_energy_eV": {"r²SCAN+rVV10": -0.91, "rev-vdW-DF2": -0.8, "optB88-vdW": -1.16, "HSE06-D3(BJ)": -0.94, "ωB97M-V": -1.08, "spread": "0.36 eV (40%)"}, "vibrations": "estimated", "desorption": {"log10_prefactor_per_second_at_250_C": 18.2, "log10_rate_constant_per_second": {"r²SCAN+rVV10": [8.7, 10.5, 11.7], "rev-vdW-DF2": [10.0, 11.6, 12.6], "optB88-vdW": [5.7, 8.2, 9.8], "HSE06-D3(BJ)": [8.4, 10.3, 11.5], "ωB97M-V": [6.8, 9.0, 10.4], "spread": [4.3, 3.4, 2.8]}}}}}, "precursor_on_a_layer_with_one_molecule_missing": {"Ru(0001)": {"cell": "1.57 nm², with 136 atoms in the slab and its layer, 2×2 k-points and a cutoff of 540 eV", "not_searched": ["No further reaction was searched, since in the learned potential the precursor reacts freely with the face itself."], "whole_molecule": {"held_by": "no bond or hydrogen bond, going by distances", "shortest_distances_Å": {"its H to the face's Ru": 2.14}, "height_of_its_Ru_above_the_undisturbed_layer's_highest_heavy_atom_Å": 2.6, "bader_charge_of_the_bound_molecule_e": -0.03, "binding_energy_eV": {"r²SCAN+rVV10": -1.11, "rev-vdW-DF2": -0.88, "optB88-vdW": -1.14, "spread": "0.26 eV (23%)"}, "vibrations": "estimated", "desorption": {"log10_prefactor_per_second_at_250_C": 18.2, "log10_rate_constant_per_second": {"r²SCAN+rVV10": [6.4, 8.7, 10.2], "rev-vdW-DF2": [9.1, 10.9, 12.0], "optB88-vdW": [5.9, 8.3, 9.9], "spread": [3.2, 2.6, 2.1]}}}, "fastest_reaction_by_r²SCAN+rVV10_at_250_C": {"equation": "Ru(EtCp)₂ → C₁₄H₁₇Ru* + H*, by C–H scission", "doubts": ["Some of these results are doubtful; see the notes after them."], "sort": "scission of one of its C–H bonds", "lengths_at_its_top_Å": {"C–H, parting": 1.42}, "reaction_energy_eV": {"r²SCAN+rVV10": -1.77, "rev-vdW-DF2": -1.32, "optB88-vdW": -1.26, "spread": "0.51 eV (29%)"}, "vibrations": "estimated", "log10_prefactor_per_second_at_250_C": 13.0, "notes_on_the_results": {"doubts": ["Its saddle wasn't followed down to the reactants and the products."]}}}, "SiO₂": {"note": "These take the layer as given, though r²SCAN+rVV10 doesn't show it to stay at 150 or 250 or 350 °C.", "whole_molecule": {"held_by": "no bond or hydrogen bond, going by distances", "shortest_distances_Å": {"its C to an inhibitor's H": 2.5}, "height_of_its_Ru_above_the_undisturbed_layer's_highest_heavy_atom_Å": 0.1, "bader_charge_of_the_bound_molecule_e": 0.02, "binding_energy_eV": {"r²SCAN+rVV10": -0.91, "rev-vdW-DF2": -0.77, "optB88-vdW": -1.13, "HSE06-D3(BJ)": -0.94, "ωB97M-V": -1.08, "spread": "0.36 eV (40%)"}, "vibrations": "estimated", "desorption": {"log10_prefactor_per_second_at_250_C": 18.2, "log10_rate_constant_per_second": {"r²SCAN+rVV10": [8.7, 10.6, 11.8], "rev-vdW-DF2": [10.4, 11.9, 12.9], "optB88-vdW": [6.1, 8.4, 10.0], "HSE06-D3(BJ)": [8.4, 10.3, 11.6], "ωB97M-V": [6.7, 8.9, 10.4], "spread": [4.3, 3.5, 2.9]}}}}}, "comparison": {"about": "These are calculated steps on ideal slabs, and no forecast of whether or where a film grows, even where the methods agree. A rule that we built on such steps called 22 of 50 published cases of selective deposition rightly (44%), where always saying “no selectivity” gets 25. What follows comes from the same states as the rates above. The precursor's uptake is how often an empty site gains it for at least a second. Where the bound molecule stays that long, every collision is assumed to count, less any that a calculated saddle before that state turns back. Otherwise it's the collisions times the chance of its likeliest reaction that leaves its central atom there. It has a range where a product can fall back or carry that atom off, or where the whole molecule, if it ignored its neighbours, would fill most sites but leaves within a second, as the further step that uses that state up takes a second or no time. Where r²SCAN+rVV10 has a by-product leave within that second, its calculated exit is the further step, and gives no range. By our own criterion the inhibitor stays where a lone molecule takes the layer's form within 100 s at 100 Pa, and then can't return to the gas within a second. A form that loses an H to a metal, or an acidic one to a bare metallic nitride's N or a metal's adsorbed O (whose hop to the metal is assumed), stays instead unless it's over 0.2 eV uphill in free energy, with that H adsorbed or gone as H₂ at 0.1 Pa, and always where we lack the H's energy. The layer is then taken to be complete, unless heat removes one of its molecules, or takes one over the top of a scission on a metal (other than a β hydrogen's), within a second, which may only thin it, and the precursor then has no rate. Nor has it where a form that wouldn't last crosses such a top, or loses one of two fragments other than H, sooner than it returns to the gas. Otherwise, where no form stays the surface is taken to be clean, though a few molecules may still break there, and where only another form does, whose layer wasn't calculated, the precursor has no rate. A layer is full by our own cut-off on what a further molecule gains, and a missing molecule's site is as it was before the inhibitor came. Further bonds, cross-links and reactions of a molecule's leftover ligands are left out, and only a few sorts of loss were searched. A form that has given off a by-product is assumed not to return, though on a hydroxylated oxide it might, by taking a neighbouring OH's proton.", "the_inhibitor's_fate": {"Ru(0001)": {"note": "These leave out its decomposition, which has no calculated rate.", "r²SCAN+rVV10": ["stays unless it decomposes", "stays unless it decomposes", "stays unless it decomposes"], "rev-vdW-DF2": ["stays unless it decomposes", "stays unless it decomposes", "stays unless it decomposes"], "optB88-vdW": ["stays unless it decomposes", "stays unless it decomposes", "stays unless it decomposes"]}, "SiO₂": {"note": "These leave out its decomposition, which has no calculated rate.", "r²SCAN+rVV10": ["reacts too slowly to stay", "reacts too slowly to stay", "reacts too slowly to stay"], "rev-vdW-DF2": ["reacts too slowly to stay", "reacts too slowly to stay", "reacts too slowly to stay"], "optB88-vdW": ["reacts too slowly to stay", "stays", "stays"], "HSE06-D3(BJ)": ["reacts too slowly to stay", "reacts too slowly to stay", "reacts too slowly to stay"], "ωB97M-V": ["reacts too slowly to stay", "reacts too slowly to stay", "reacts too slowly to stay"]}}, "at_250_C": {"the inhibitor": "By r²SCAN+rVV10, on Ru(0001) the inhibitor stays unless it decomposes, and on SiO₂ it reacts too slowly to stay. On Ru(0001) no rate is given for the layer's loss by heat or H₂. On SiO₂ the inhibitor would react in about 10^3.1 s, so a longer dose or a slightly lower barrier would leave some of it. By optB88-vdW, on SiO₂ it stays. The film's own surface is like Ru(0001), so in this model further doses of the inhibitor would fare on the film as they do there."}}}